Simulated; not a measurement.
{"formula": "SnGe3O8", "space_group": "Immm", "property": "point defect", "of": {"defect": "interstitial O"}, "method": {"name": "HSE06 supercell at one k-point, with the atoms relaxed from where r²SCAN left them after a search in PBEsol, and corrected for its size, with r²SCAN's changes of energy in a larger supercell of 252 atoms", "program": "VASP 6.6.1, with our DFT code for the band gap and the permittivities, and pydefect 0.10.1 for the correction", "known_error": "This sort of defect wasn't checked systematically, but donors' levels deeper than 0.1 eV were 0.3 eV from measured ones on average, and anion vacancies' 0.5 eV; those tests had no larger supercell and no relaxation in the hybrid."}, "notes": ["Charges from +2 to −2 were calculated, in a supercell of 96 atoms whose images lie 10.8 Å apart. There, at one mean-value k-point, away from Γ, VASP relaxed 31 defect structures with PBEsol, and then, with r²SCAN, the best at each charge that the defect held. A relaxation stops, often at its first step in the second functional, once it is predicted to gain under 4 meV more in the first or 8 meV in the second, and that gain is counted. One that runs out of steps may have up to 50 meV left. The size correction (after Kumagai and Oba) uses a static permittivity of 10.8 to 19.6 by axis.", "Each charge's spin was chosen in PBEsol, at a k-point that splits degenerate levels, so a higher one may be the true one. Only its likeliest places were calculated, so a lower one may have been missed. Only the nearest neighbours are listed, so longer bonds may be left out.", "The remaining notes are on the crystal's structure and ground state.", "The gap of an oxide of Zn, Cd, In or tetravalent Sn in r²SCAN is often half the real one."], "caution": "Some of these results are doubtful; see the notes after them.", "structure": {"cell": {"a": 5.914, "b": 6.322, "c": 6.424}, "sites": [["Sn", "2a", 0, 0, 0], ["Ge", "2b", 0, 0.5, 0.5], ["Ge", "4f", 0.2527, 0.5, 0], ["O", "4i", 0, 0, 0.3144], ["O", "4j", 0.5, 0, 0.3107], ["O", "8n", 0.2667, 0.1998, 0]], "relaxed_in": "r²SCAN", "starting_structure": "an ordered model of a disordered alloy, made by putting other elements into a structure from the Materials Project or the Crystallography Open Database and relaxing it with the learned potential PET-OMat"}, "values": {"host_band_gap_eV": 3.3, "stable_charges": [1, 0], "transition_levels": [{"charges": "+1/0", "above_valence_band_eV": 0.81, "below_conduction_band_eV": 2.49}], "capture_of_a_carrier": {"charge_before": 1, "captures": "electron", "zero_phonon_line_eV": 2.49, "relaxation_energy_eV": 1.26, "mean_phonon_energy_meV": 82, "huang_rhys_factor": 15.4, "classical_barrier_to_nonradiative_capture_eV": 0.3, "emission_peak_if_radiative_eV": 1.23, "emission_width_at_300_K_eV": 0.79}}, "ground_state": {"method": "r²SCAN", "program": "our DFT code", "energy_above_hull_meV_per_atom": 42, "magnetic_order": "none"}, "notes_on_the_results": {"notes": ["VASP then relaxed the perfect cell and six of the defect's structures in HSE06, on the same lattice. The perfect cell's atoms hardly moved. The valence-band top is the perfect cell's highest level, moved by r²SCAN's step from its k-point to the true top. The gap of 3.30 eV is HSE06's by our DFT code on r²SCAN's structure, plus the 0.02 eV by which relaxing widened it at the cell's k-point. These values leave out spin–orbit coupling, which hardly changes the ground state's gap.", "With r²SCAN, VASP also relaxed the states that are stable or nearly so in a larger supercell, of 252 atoms whose images lie 14.1 Å apart, and corrected them likewise. That changed their energies by −0.05 eV at +1, −0.08 eV at 0, −0.15 eV at −1 and −0.16 eV at −2. HSE06 wasn't run in that cell, and its energies at those charges are given the same changes.", "As the Fermi level rises through the gap, the defect's charge goes from +1 to 0. (+1/0) lies 0.81 eV above the valence-band top and 2.49 eV below the conduction-band bottom. No negative state was found to be stable in the gap (though the crossing (0/−2) lies only 0.03 eV inside the conduction band).", "Counting from the valence-band top, the study from r²SCAN's energies, in HSE06's gap of 3.28 eV on r²SCAN's structure, has (+1/0) at 1.01 eV; (0/−2) at 3.22 eV.", "At a charge of 0, it has 1 O at 1.38 Å. At a charge of +1, with one unpaired electron and 55% of the atoms' spin on one O, it has 1 O at 1.32 Å.", "At a charge of −2 it can rearrange, but the best such structure that was found misses being stable by 0.06 eV where it comes nearest: it has 2 Ge at 1.79 to 1.85 Å, and one O atom has moved 1.2 Å away from it.", "The defect's own relaxation in HSE06 gained 0.32 eV at +2, 0.07 eV at +1, 0.07 eV at 0, 0.28 eV at −1 and 0.04 eV at −2.", "At a charge of +1 the defect can capture an electron from the conduction-band bottom, which frees 2.49 eV. The atoms then move, by 1.9 amu^½ Å in mass-weighted distance, and give 1.26 eV to phonons, so the emission peaks at 1.23 eV. Of that relaxation, 0.36 eV is the correction for the cell's size, mostly for the ions' polarisation beyond it. The motion and its forces are only those within the cell. By the forces that set off that motion, the phonons' mean energy is 82 meV, and so the Huang–Rhys factor is 15. That makes the band 0.76 eV wide at half its height in the cold, and 0.79 eV at 300 K. The two states' parabolas cross 0.30 eV up, which is the classical barrier to capture without light. Any error in HSE06's gap passes into these energies. Stiff modes rule the phonons' mean energy, so the Huang–Rhys factor is a lower bound. In our one test, HSE06 put the emission of C in GaN 0.6 eV too low.", "HSE06 often makes so wide a gap too narrow, by a few tenths of an eV or, in the widest, by over 2 eV, so levels may lie further from one edge or both than is given, and one just inside the true gap may be missed."]}, "run_times": {"this_property": ["Our DFT code, r²SCAN single point (12 atoms, 72 k-points): 5 s on 4 vCPUs (Intel Xeon 6975P-C).", "Our DFT code, HSE06 single point (12 atoms, 108 k-points): 17 s on 16 vCPUs (AMD EPYC).", "Our DFT code, r²SCAN single point with band energies (12 atoms, 192 k-points, bands at 4 k-points): 6 s on 4 vCPUs (AMD EPYC 9R45).", "Our DFT code, r²SCAN DFPT Γ-point phonons, permittivity and Born charges with their ground state (12 atoms, 5×5×5 k-mesh, further k-points of its own for the field's response): 95 s on 4 vCPUs (Intel Xeon 6975P-C).", "pydefect, finite-size charge corrections, 44 runs: 2 to 5 s each on 4 vCPUs, summing to 2.1 min.", "Its runs, timed or not, include those on the perfect crystal, and the semilocal search for the defect's structures."]}}